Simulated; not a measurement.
{"formula": "YVO3", "space_group": "P6_3cm", "property": "orbital make-up of the electronic states", "method": {"name": "r²SCAN+U (U = 1 eV on V), with Löwdin's projections of the states", "program": "our DFT code", "known_error": "In our tests on eleven compounds of Cr to Ni, VASP's U, which acts on other orbitals than our DFT code's, gave the d states 1 to 9 points more of the valence edge, in one made the lowest empty state another band's, and moved the d states' centre up by up to 0.4 eV and the anion's p down by up to 0.6 in the five where those were compared, while another choice of orbitals often changes a share by 10 to 60% of itself."}, "notes": ["Our DFT code projects the states on free atoms' orbitals, made orthogonal by Löwdin's method, and our own script averages over energy, so counts and shares are approximate.", "A shell's centre is the mean energy of the middle 80% of its filled states, over all its element's atoms, and its marks are the means around their 10% and 90% points. Its count includes its share of the bonds, so a formally empty shell has one too.", "What a shell has below the lowest energy that is counted, as in the 2s bands of N, O and F, is left out, so its count can be short.", "Energies are from the valence-band top, and states are counted down to −12 eV. A shell may have gaps between its marks, so its centre is a mean and needn't be a level. Weight in a distant band can pull a mark far out, and the centre too.", "The U lowers the filled states of the shell that it acts on and raises the empty ones, so these figures depend on its size.", "The shares of the highest filled and the lowest empty state are means over any states that are degenerate with them. Those within 0.3 eV can differ, since a flatter band nearby can outweigh that state.", "The rest of the states lies in shells that aren't named, such as most elements' outer s, or in no orbital, as between the atoms. Most metals' empty p shells aren't projected on, so their neighbours' counts and shares take in part of that weight.", "The d shell of Y is wide enough to take in part of the neighbours' states, so its weight in the filled states can be too high.", "The remaining notes are on the crystal's structure and ground state.", "In our tests on oxides, the gap in r²SCAN with a U missed measured ones by 0.5 eV on average, and was about as often too wide as too narrow.", "r²SCAN+U can choose the wrong magnetic order, or give one to a crystal that really has none."], "caution": "The crystal's structure or ground state is in some doubt; see the notes after the results.", "values": {"filled_shells": {"Y 4d": {"electrons_per_atom": 1.2, "centre_eV": -4.27, "lower_mark_eV": -5.6, "upper_mark_eV": -2.7}, "V 3d": {"electrons_per_atom": 3.1, "centre_eV": -2.52, "lower_mark_eV": -5.4, "upper_mark_eV": -0.2}, "O 2p": {"electrons_per_atom": 5.0, "centre_eV": -3.94, "lower_mark_eV": -5.5, "upper_mark_eV": -2.4}}, "shares_within_0.3_eV_of_the_valence_band_top_percent": {"V 3d": 72, "O 2p": 24, "Y 4d": 1, "the rest": 3}, "shares_within_0.3_eV_of_the_conduction_band_bottom_percent": {"V 3d": 85, "O 2p": 9, "Y 4d": 2, "the rest": 3}, "shares_of_the_highest_filled_state_percent": {"V 3d": 69, "O 2p": 27, "Y 4d": 1, "the rest": 3}, "shares_of_the_lowest_empty_state_percent": {"V 3d": 85, "O 2p": 10, "Y 4d": 2, "the rest": 3}}, "structure": {"cell": {"a": 6.054, "c": 11.922}, "sites": [["Y", "2a", 0, 0, 0], ["Y", "4b", "1/3", "2/3", 0.0455], ["V", "6c", 0.3353, 0, 0.2768], ["O", "2a", 0, 0, 0.2927], ["O", "4b", "1/3", "2/3", 0.2497], ["O", "6c", 0.3048, 0, 0.1071], ["O", "6c", 0.3624, 0, 0.4343]], "relaxed_in": "r²SCAN+U (U = 1 eV on V)", "starting_structure": "a calculated one from the Alexandria database"}, "ground_state": {"method": "r²SCAN+U", "program": "our DFT code", "energy_above_hull_meV_per_atom": 112, "magnetic_order": "antiferromagnetic", "kind_of_order_is_decided_in_this_method": false}, "notes_on_the_results": {"notes": ["The remaining notes are on the crystal's structure and ground state.", "The crystal lies 112 meV per atom above another structure of this formula, a measured one (COD 1531189) in space group Pnma.", "The magnetic order is undecided, since the lowest states are too close to rank with confidence.", "The gap depends on the order: in r²SCAN+U and on the same k-points, another state, with a net moment of 0.7 μB per formula unit, has a gap that is 0.09 eV narrower.", "In its magnetic order, a distortion shifts atoms by up to 0.02 Å, which is averaged out in the structure that is given.", "The electrons with a U may settle in several states, and this is the lowest that a search found in this cell."]}, "run_times": {"this_property": ["Our DFT code, r²SCAN+U single point with density of states (30 atoms, 75 k-points, 605-point k-mesh for the density of states, spin-polarised): 11 min on 16 vCPUs (AMD EPYC)."]}}